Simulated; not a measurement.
{"material": "amorphous Ta₀.₆Al₀.₄O₁.₈N₀.₂ on 4H-SiC", "family": "amorphous insulators on GaN and silicon carbide", "design": {"channel": "4H-SiC", "host": "Ta", "guest": "Al", "share": 0.4, "nitrogen": 0.1}, "what": "one cell of amorphous Ta₀.₆Al₀.₄O₁.₈N₀.₂", "formula": "Al14Ta21N7O63", "method": "Quenched from the melt with the learned potential PET-MAD, which also gave the vibrations, and relaxed with its cell in r²SCAN (our DFT code). The gap with vibrations is from one snapshot, so its difference from the gap at rest is noisy. A gap is at Γ. It passes over one filled level for every 20 anions, and up to as many empty ones that are spread over fewer than ten atoms. The optical permittivity is from r²SCAN in VASP.", "check_against_measurements": {"summary": "Barriers for holes were compared with 18 photoemission values from three groups, mostly of simple oxides on GaN. A change of insulator within one group's values was 0.63 eV off, against 1.03 eV for predicting no change, but among the metal oxides alone it was hardly better than predicting no change. Barriers for electrons failed the same check (1.6 eV off, no better than no change), and oxynitrides, the interface's own dipole and the other properties are unchecked.", "properties": {"barrier for holes": {"bar": "missed, with an error in a change of 0.63 eV, where 0.5 was allowed and predicting no change gives 1.03", "least_change_taken_as_resolved": "0.65 eV"}}, "failed": {"barrier for electrons": "an error in a change of 1.63 eV, against a bar of 0.50 and 1.60 for predicting no change"}}, "known_limit": "Against 12 measured cases on GaN and SiC, ten of this method's conduction edges were within about 0.8 eV, as often high as low. MgO's was about 3 eV too low, and that of an oxide of Al and Ti 1.5 eV too high. So a change in the barrier for electrons between insulators was no better than predicting none.", "caveats": ["By our own rule, a cell is partly crystallised if its cations' strongest Bragg peak is over half a perfect crystal's. Glassy ones have 0.15 to 0.4 of it, and some lie between.", "The hybrid's gaps of these glasses can miss those of real films by about 2 eV either way. Silica's is 9.9 eV against a measured 8.9 (Afanas'ev and Stesmans, 2000), and MgO's barriers on GaN are 2.3 eV for holes and 0.1 for electrons, against a measured 1.2 and 2.8 (Supardan and colleagues, 2019)."], "quench_ps": 14.1, "partly_crystallised": false, "density_g_cm3": 5.616, "optical_permittivity_zz": 3.486, "gap_ev": {"r2scan": 3.702, "hse06": 4.609, "dielectric_dependent_pbe0": 5.679, "dielectric_dependent_pbe0_with_vibrations": 5.728}, "cations": {"Al": {"anions_around": 4.143, "median_bond_angstrom": 1.783}, "Ta": {"anions_around": 5.286, "median_bond_angstrom": 1.97}}, "largest_force_left_ev_angstrom": 0.052, "structure_from_learned_potential": {"lattice_angstrom": [[11.63, 0.0, 0.0], [0.0, 11.63, 0.0], [0.0, 0.0, 11.63]], "sites_fractional": [["O", 0.0891, 0.8905, 0.6904], ["O", 0.5138, 0.7626, 0.1581], ["O", 0.3318, 0.3035, 0.7536], ["O", 0.7385, 0.2327, 0.1804], ["O", 0.6798, 0.3641, 0.6099], ["O", 0.5328, 0.9481, 0.9689], ["Al", 0.4596, 0.0818, 0.3232], ["Ta", 0.619, 0.2512, 0.496], ["Ta", 0.065, 0.3197, 0.0307], ["Al", 0.2812, 0.1933, 0.8532], ["Al", 0.415, 0.4914, 0.4004], ["Al", 0.6502, 0.8123, 0.2105], ["Ta", 0.0687, 0.7242, 0.6819], ["N", 0.7105, 0.5956, 0.6339], ["O", 0.5003, 0.0092, 0.4521], ["O", 0.383, 0.6295, 0.342], ["Ta", 0.8922, 0.1154, 0.4887], ["N", 0.9239, 0.2307, 0.0104], ["O", 0.5045, 0.1883, 0.6063], ["Ta", 0.8865, 0.1758, 0.1746], ["O", 0.6829, 0.3605, 0.3799], ["O", 0.654, 0.1515, 0.9687], ["Ta", 0.6966, 0.6521, 0.4712], ["Al", 0.8295, 0.3409, 0.6656], ["O", 0.2324, 0.7329, 0.0954], ["O", 0.6052, 0.6274, 0.9715], ["O", 0.5681, 0.5537, 0.4586], ["O", 0.1203, 0.9758, 0.355], ["O", 0.7125, 0.695, 0.2969], ["O", 0.3085, 0.1713, 0.541], ["Ta", 0.6049, 0.7968, 0.9485], ["Ta", 0.244, 0.9242, 0.7219], ["O", 0.8628, 0.6208, 0.4281], ["Ta", 0.568, 0.5084, 0.6358], ["O", 0.6635, 0.9191, 0.3168], ["O", 0.2536, 0.752, 0.7014], ["N", 0.716, 0.1288, 0.4896], ["O", 0.8388, 0.9537, 0.4947], ["Al", 0.3854, 0.4276, 0.8314], ["O", 0.3167, 0.5534, 0.819], ["O", 0.3835, 0.1385, 0.9501], ["N", 0.7318, 0.3972, 0.9374], ["O", 0.4939, 0.0459, 0.1812], ["Ta", 0.1539, 0.8518, 0.0229], ["O", 0.9941, 0.8452, 0.005], ["O", 0.6638, 0.4656, 0.1514], ["O", 0.8567, 0.5842, 0.1198], ["Al", 0.8704, 0.8812, 0.0874], ["O", 0.271, 0.4293, 0.3736], ["O", 0.8318, 0.6054, 0.8794], ["Al", 0.2345, 0.9648, 0.2579], ["O", 0.9166, 0.1418, 0.3335], ["O", 0.3732, 0.3734, 0.9696], ["Ta", 0.3687, 0.7078, 0.2049], ["O", 0.4396, 0.4083, 0.5406], ["O", 0.9136, 0.4461, 0.7241], ["O", 0.2292, 0.883, 0.8879], ["N", 0.6329, 0.7908, 0.5276], ["O", 0.0885, 0.644, 0.5451], ["O", 0.0309, 0.4323, 0.4132], ["Al", 0.0121, 0.5781, 0.4383], ["O", 0.3719, 0.5552, 0.1177], ["O", 0.0323, 0.6248, 0.2945], ["O", 0.9086, 0.7349, 0.6825], ["O", 0.8763, 0.0286, 0.122], ["O", 0.804, 0.23, 0.7689], ["Ta", 0.6127, 0.3387, 0.2361], ["Ta", 0.5121, 0.0952, 0.0303], ["Ta", 0.7325, 0.5391, 0.0125], ["Ta", 0.1779, 0.076, 0.465], ["N", 0.7233, 0.8271, 0.0663], ["O", 0.6304, 0.9698, 0.6436], ["Al", 0.3689, 0.6767, 0.765], ["Ta", 0.1376, 0.3609, 0.3218], ["O", 0.0685, 0.6275, 0.808], ["Al", 0.9617, 0.5254, 0.8385], ["O", 0.4641, 0.7757, 0.8349], ["Al", 0.4154, 0.0503, 0.5733], ["O", 0.2442, 0.0793, 0.7647], ["O", 0.8915, 0.2606, 0.5552], ["O", 0.499, 0.2725, 0.1231], ["Al", 0.7867, 0.6817, 0.7507], ["O", 0.0429, 0.0821, 0.553], ["O", 0.1639, 0.2443, 0.9347], ["Ta", 0.3715, 0.3985, 0.1244], ["N", 0.6845, 0.7959, 0.8029], ["O", 0.4233, 0.9358, 0.6841], ["O", 0.9096, 0.8169, 0.2206], ["O", 0.4821, 0.654, 0.6584], ["O", 0.2682, 0.9674, 0.5535], ["O", 0.5287, 0.2155, 0.3533], ["Ta", 0.6749, 0.954, 0.4761], ["O", 0.3093, 0.0779, 0.3249], ["O", 0.5241, 0.4431, 0.7734], ["O", 0.1832, 0.9761, 0.1164], ["Ta", 0.8831, 0.6675, 0.2545], ["Ta", 0.5618, 0.8301, 0.687], ["Al", 0.3812, 0.2823, 0.611], ["O", 0.3176, 0.8435, 0.2712], ["O", 0.1418, 0.2231, 0.3905], ["O", 0.0206, 0.4512, 0.9595], ["O", 0.4691, 0.4214, 0.2734], ["O", 0.2102, 0.3632, 0.1509], ["O", 0.0174, 0.2948, 0.1973], ["Ta", 0.7779, 0.2468, 0.9226]]}, "structure_after_r2scan": {"lattice_angstrom": [[11.481, -0.19, -0.093], [-0.19, 11.794, -0.144], [-0.093, -0.144, 11.543]], "sites_fractional": [["O", 0.0935, 0.8861, 0.6816], ["O", 0.5068, 0.7594, 0.1647], ["O", 0.3352, 0.3024, 0.7552], ["O", 0.7319, 0.2283, 0.1763], ["O", 0.6828, 0.3712, 0.6097], ["O", 0.5362, 0.9469, 0.9715], ["Al", 0.4578, 0.0832, 0.3238], ["Ta", 0.623, 0.2527, 0.4962], ["Ta", 0.0637, 0.3192, 0.0248], ["Al", 0.2816, 0.1938, 0.8523], ["Al", 0.4171, 0.491, 0.3997], ["Al", 0.6479, 0.8082, 0.2145], ["Ta", 0.0716, 0.7217, 0.6853], ["N", 0.7126, 0.6013, 0.6349], ["O", 0.5015, 0.0129, 0.4526], ["O", 0.3803, 0.6268, 0.3482], ["Ta", 0.8937, 0.1262, 0.4866], ["N", 0.9174, 0.2297, 0.0047], ["O", 0.509, 0.1921, 0.6095], ["Ta", 0.8805, 0.1726, 0.1684], ["O", 0.6908, 0.3587, 0.3799], ["O", 0.6445, 0.1581, 0.9581], ["Ta", 0.6983, 0.654, 0.4737], ["Al", 0.8334, 0.3486, 0.6642], ["O", 0.229, 0.7267, 0.092], ["O", 0.602, 0.6263, 0.9681], ["O", 0.5694, 0.5524, 0.4569], ["O", 0.1124, 0.971, 0.358], ["O", 0.714, 0.6976, 0.2992], ["O", 0.3112, 0.1708, 0.54], ["Ta", 0.6033, 0.7948, 0.9496], ["Ta", 0.2496, 0.9229, 0.7214], ["O", 0.8632, 0.6193, 0.4286], ["Ta", 0.5689, 0.5101, 0.6368], ["O", 0.6627, 0.9185, 0.3177], ["O", 0.2567, 0.7512, 0.6993], ["N", 0.7165, 0.1307, 0.4897], ["O", 0.8401, 0.9638, 0.494], ["Al", 0.3866, 0.4301, 0.8328], ["O", 0.3157, 0.5509, 0.8153], ["O", 0.3778, 0.1354, 0.953], ["N", 0.7372, 0.4021, 0.9337], ["O", 0.4965, 0.048, 0.1826], ["Ta", 0.151, 0.8406, 0.0177], ["O", 0.9886, 0.8364, 0.0018], ["O", 0.6667, 0.4628, 0.1489], ["O", 0.8587, 0.5897, 0.1196], ["Al", 0.8718, 0.8779, 0.0899], ["O", 0.2747, 0.4228, 0.3657], ["O", 0.8339, 0.6105, 0.8829], ["Al", 0.2273, 0.9541, 0.2623], ["O", 0.9133, 0.1457, 0.3294], ["O", 0.3796, 0.3767, 0.9705], ["Ta", 0.3607, 0.7036, 0.2118], ["O", 0.4398, 0.4083, 0.5414], ["O", 0.919, 0.4542, 0.7269], ["O", 0.2283, 0.8843, 0.8861], ["N", 0.6317, 0.7924, 0.526], ["O", 0.0879, 0.6308, 0.5536], ["O", 0.0298, 0.4309, 0.404], ["Al", 0.0117, 0.5734, 0.4374], ["O", 0.3614, 0.5507, 0.1246], ["O", 0.0354, 0.6312, 0.2999], ["O", 0.9105, 0.7369, 0.6848], ["O", 0.8731, 0.0256, 0.116], ["O", 0.8043, 0.2355, 0.7603], ["Ta", 0.6154, 0.3388, 0.2347], ["Ta", 0.5096, 0.0939, 0.03], ["Ta", 0.7309, 0.5421, 0.0116], ["Ta", 0.1761, 0.0752, 0.4662], ["N", 0.7212, 0.8214, 0.0718], ["O", 0.6381, 0.9691, 0.6488], ["Al", 0.3683, 0.6733, 0.7618], ["Ta", 0.1351, 0.3527, 0.3185], ["O", 0.0717, 0.6411, 0.8219], ["Al", 0.9653, 0.533, 0.8464], ["O", 0.4617, 0.7771, 0.8338], ["Al", 0.4156, 0.0516, 0.5739], ["O", 0.2497, 0.0775, 0.7615], ["O", 0.8961, 0.2724, 0.5502], ["O", 0.4943, 0.2694, 0.1257], ["Al", 0.7891, 0.686, 0.7563], ["O", 0.0426, 0.0893, 0.5559], ["O", 0.1608, 0.2462, 0.9256], ["Ta", 0.3707, 0.3967, 0.1274], ["N", 0.6859, 0.7971, 0.8061], ["O", 0.4277, 0.9361, 0.6817], ["O", 0.9159, 0.8207, 0.2239], ["O", 0.4814, 0.6511, 0.6566], ["O", 0.2693, 0.9691, 0.5518], ["O", 0.5248, 0.2191, 0.3563], ["Ta", 0.676, 0.9561, 0.4769], ["O", 0.3058, 0.0714, 0.3249], ["O", 0.5267, 0.4489, 0.7753], ["O", 0.1803, 0.9614, 0.1181], ["Ta", 0.8857, 0.6733, 0.2572], ["Ta", 0.5651, 0.8322, 0.6864], ["Al", 0.3852, 0.2823, 0.6122], ["O", 0.3075, 0.8351, 0.281], ["O", 0.1404, 0.2203, 0.3912], ["O", 0.0228, 0.4527, 0.9623], ["O", 0.4751, 0.4246, 0.2725], ["O", 0.2079, 0.3536, 0.1468], ["O", 0.0149, 0.2899, 0.192], ["Ta", 0.7728, 0.2513, 0.9139]]}, "run_times": ["r²SCAN and HSE06 on the channel's crystal in our DFT code (8 atoms): 8 s on 16 vCPUs (Intel Xeon).", "melt, quench and vibrations of the glass with PET-MAD, 6 runs (105 atoms): 2,579 to 3,092 s each on 4 vCPUs (AMD EPYC).", "r²SCAN relaxation of the glass in our DFT code, 6 runs (105 atoms): 155 to 717 s each on 16 vCPUs (AMD EPYC, Intel Xeon).", "levels of the glass in our DFT code, once with HSE06 and twice with dielectric-dependent PBE0, 6 runs (105 atoms): 257 to 639 s each on 16 vCPUs (AMD EPYC, Intel Xeon).", "melt and quench of the insulator on the channel with PET-MAD, 10 runs (279 atoms): 1,006 to 2,293 s each on 16 vCPUs (AMD EPYC).", "r²SCAN relaxation of the stack in our DFT code, 10 runs (375 atoms): 173 to 444 s each on 16 vCPUs (AMD EPYC, Intel Xeon)."]}